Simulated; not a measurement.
{"formula": "Cu2ZnSiS4", "space_group": "Pc", "property": "band gap", "method": {"name": "HSE06, without phonons or spin–orbit coupling, but for the values that name the coupling", "program": "dft", "known_error": "In our tests on 80 compounds of Cu or Ag, HSE06 missed the measured gap by 0.35 eV on average, and was usually too narrow."}, "values": {"band_gap_eV": 3.06, "gap_type": "direct", "valence_top_at": "Γ", "conduction_bottom_at": "Γ", "least_direct_gap_eV": 3.06, "band_gap_with_spin_orbit_eV": 3.05}, "measured": ["Measured on Cu2ZnSiS4 (orthorhombic, wurtzite-derived, Pmn21): band gap 3.04 eV.", "Measured on Cu2ZnSiS4 (orthorhombic, wurtzite-derived, Pmn21): band gap 3.25 eV.", "Measured on Cu2ZnSiS4 (orthorhombic wurtz-stannite, Pmn21): optical gap 3.25 eV (optical band edge).", "Measured on Cu2ZnSiS4 (wurtz-stannite, Pmn21): smallest direct gap 3.39 eV (single crystal, E perpendicular to c, extrapolated to 0 K, piezoreflectance).", "Measured on Cu2ZnSiS4 (wurtz-stannite, Pmn21): smallest direct gap 3.48 eV (single crystal, E parallel to c, extrapolated to 0 K, piezoreflectance)."], "structure": {"cell": {"a": 6.111, "b": 6.368, "c": 9.575, "beta": 129.64}, "sites": [["Cu", "2a", 0, 0.154, 0], ["Cu", "2a", 0.2452, 0.3287, 0.7503], ["Zn", "2a", 0.7465, 0.3254, 0.2463], ["Si", "2a", 0.5031, 0.1733, 0.4987], ["S", "2a", 0.1562, 0.1751, 0.503], ["S", "2a", 0.376, 0.3298, 0.2584], ["S", "2a", 0.6206, 0.1424, 0.9944], ["S", "2a", 0.8623, 0.3262, 0.7395]], "relaxed_in": "r²SCAN", "starting_structure": "a calculated one from the Materials Project"}, "ground_state": {"method": "r²SCAN", "program": "dft", "energy_above_hull_meV_per_atom": 0, "band_gap_eV": 2.13, "magnetic_order": "none"}, "notes_on_the_results": {"notes": ["The gap with spin–orbit coupling is HSE06's, less the 0.01 eV that the coupling takes from the gap in r²SCAN on this structure."]}, "run_times": {"this_property": ["HSE06 single point with band energies (16 atoms, 36 k-points, bands at 3 k-points): 1.8 min on 16 vCPUs (AMD EPYC).", "r²SCAN+SOC single point with band energies (16 atoms, 36 k-points, with a search for the band edges): 11 min on 16 vCPUs (AMD EPYC).", "Together these used 3.5 vCPU-hours.", "Of these, the runs added for a study of the band edges with spin–orbit coupling used 3.1 vCPU-hours."]}}